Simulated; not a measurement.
{"formula": "NaBa4U3O12", "space_group": "Im-3m", "property": "electric field gradients and quadrupole couplings", "method": {"name": "r²SCAN+U (U = 1 eV on uranium)", "program": "dft", "known_error": "In our tests on 74 crystals, none a known magnet or with a U, 83 quadrupole couplings lay typically 10% from the measured ones, but small ones can be far off, and in four salts with nearly degenerate d orbitals Fe's Mössbauer splittings were mostly 1.6 to 3 times too large."}, "notes": ["The gradients are for atoms at rest. Vzz is the tensor's principal value of largest size. A coupling is the size of eQVzz/h, for the isotope's tabulated quadrupole moment Q (Stone, IAEA, INDC(NDS)-0833, 2021). A site's number counts its element's sites in the structure's order.", "Spin–orbit coupling is left out, which can move the gradients at and beside U. In our tests it moved some heavy elements' by next to nothing, and Bi's in Bi₂Se₃ by over half.", "The gradients are those of the magnetic state, whose order, uneven filling of the orbitals or slight distortion can give a site a gradient or an asymmetry that the structure's symmetry forbids. Where it makes a site's atoms differ, the largest is given. An NQR line leaves out the hyperfine field of that order, which would split it.", "The remaining notes are on the crystal's structure and ground state.", "The ground state's moments on uranium are the spins alone, without the orbital moments that spin–orbit coupling brings. The real moments on uranium, and their order, may be quite different, or they may vanish.", "In our tests on UO₂, CeO₂ and CeF₃, the gap in r²SCAN+U was about 1 to 3 eV too narrow (against the measured gaps in Chen and Kaltsoyannis, J. Phys. Chem. C 126, 11426, 2022; Lukens et al., Chemical Science, 2023; and Itoh et al., Journal of Luminescence, 2009).", "With spin–orbit coupling a gap in r²SCAN+U is usually too narrow, so it needn't be nearer the real one than the gap without.", "r²SCAN+U can choose the wrong magnetic order, or give one to a crystal that really has none."], "caution": "The crystal's structure or ground state is in some doubt; see the notes after the results.", "structure": {"cell": {"a": 8.776}, "sites": [["Na", "2a", 0, 0, 0], ["Ba", "8c", 0.25, 0.25, 0.25], ["U", "6b", 0, 0.5, 0.5], ["O", "12d", 0.25, 0, 0.5], ["O", "12e", 0.2697, 0, 0]], "relaxed_in": "r²SCAN+U (U = 1 eV on uranium)", "starting_structure": "a calculated one from the Alexandria database"}, "values": {"sites": {"Na": {"Vzz_1e21_V_per_m2": 0.0}, "Ba": {"Vzz_1e21_V_per_m2": -1.69, "asymmetry": 0.0, "isotope": "137Ba", "quadrupole_coupling_size_MHz": 9.64, "highest_NQR_line_MHz": 4.82}, "U": {"Vzz_1e21_V_per_m2": null}, "O1": {"Vzz_1e21_V_per_m2": -1.02, "asymmetry": 0.0, "Vzz_axis": "along ⟨100⟩ (towards a neighbouring U)", "isotope": "17O", "quadrupole_coupling_size_MHz": 0.634, "highest_NQR_line_MHz": 0.19}, "O2": {"Vzz_1e21_V_per_m2": -1.52, "asymmetry": 0.0, "Vzz_axis": "along ⟨100⟩ (towards a neighbouring U)", "isotope": "17O", "quadrupole_coupling_size_MHz": 0.938, "highest_NQR_line_MHz": 0.281}}}, "ground_state": {"method": "r²SCAN+U", "program": "dft", "energy_above_hull_meV_per_atom": 0, "magnetic_order": "antiferromagnetic"}, "notes_on_the_results": {"notes": ["In 10²¹ V/m², Vzz comes out as +4.95 (asymmetry 0.00) at U. That isn't given as a value, since the f shell may be partly filled, and this calculation can't be relied on for which of its orbitals are filled.", "By Löwdin's projections, O1's p orbital along the axis of Vzz holds 1.57 electrons, and the two across it 1.64 each on average; O2's p orbital along the axis of Vzz holds 1.60 electrons, and the two across it 1.62 each on average. These counts move charge from anions to cations, so they compare only between sites with like neighbours, and to about 0.03 electron. In our tests an imbalance of under 0.2 electron followed the gradient poorly.", "The remaining notes are on the crystal's structure and ground state.", "The electrons with a U may settle in several states, and this is the lowest that a search found in this cell.", "The ground state's band edges weren't searched for again with spin–orbit coupling, so its gap with that may be too wide."]}, "run_times": {"this_property": ["r²SCAN+U single point with electric field gradients (40 atoms, 54 k-points, spin-polarised): 68 s on 16 vCPUs (Intel Xeon).", "r²SCAN+U single point (40 atoms, 54 k-points, spin-polarised): 50 s on 16 vCPUs (AMD EPYC).", "Together these used 31 vCPU-minutes."]}}